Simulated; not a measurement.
{"formula": "MnAl", "space_group": "P4/mmm", "property": "plasma frequency and Fermi velocity", "method": {"name": "r²SCAN", "program": "The DFT code and BoltzTraP2 26.3.1", "known_error": "In our tests on 28 metals, its plasma frequencies missed the measured ones by 13% in the median and were mostly too high, most of all in the magnets Fe and FeSn, at 1.7 and 2.6 times the measured."}, "notes": ["BoltzTraP2 interpolated the bands from 780 irreducible k-points. The sums over the Fermi surface are at 300 K, without spin–orbit coupling. The plasma frequency is Drude's, unscreened. All electrons are taken to have one mean free path λ, which isn't calculated. Correlations that make electrons heavier are left out.", "These are the figures of the magnetic order that is given, and can change much with that order.", "The remaining notes are on the crystal's structure and ground state.", "r²SCAN can give a metal moments that are too large, or that the real one lacks, and can choose the wrong order.", "r²SCAN's large moments on Mn made several metals' volumes over 5% too large in our tests."], "structure": {"cell": {"a": 2.786, "c": 3.578}, "sites": [["Mn", "1a", 0, 0, 0], ["Al", "1d", 0.5, 0.5, 0.5]], "relaxed_in": "r²SCAN", "starting_structure": "a calculated one from the Materials Project"}, "values": {"plasma_frequency_eV": 4.15, "rms_fermi_velocity_1e5_m_per_s": 5.04, "resistivity_times_mean_free_path_1e-16_ohm_m2": 15.2, "lowest_plasma_frequency_eV": 3.32, "highest_plasma_frequency_eV": 5.44, "resistivity_times_mean_free_path_along_best_axis_1e-16_ohm_m2": 9.35, "resistivity_times_mean_free_path_along_worst_axis_1e-16_ohm_m2": 22.2}, "ground_state": {"method": "r²SCAN", "program": "dft", "energy_above_hull_meV_per_atom": 0, "magnetic_order": "antiferromagnetic"}, "notes_on_the_results": {"notes": ["The plasma frequency is 3.32 eV in the ab plane and 5.44 along c, with a root mean square of 4.15.", "The resistivity times λ is 22.2 × 10⁻¹⁶ Ω m² in the ab plane and 9.35 along c, with a harmonic mean of 15.2."]}, "run_times": {"this_property": ["r²SCAN single point with band energies, 5 runs (4 atoms, 3,888 k-points, spin-polarised): from 5 s (bands at 320 k-points) to 14 s (bands at 780 k-points) on 16 vCPUs, summing to 44 s.", "BoltzTraP2, band interpolation and Boltzmann transport, 3 runs (4 atoms, 8 bands): from 10 s (355 irreducible k-points) to 12 s (140 irreducible k-points) on 4 vCPUs (Intel Xeon), summing to 32 s.", "Together these used 14 vCPU-minutes."]}}